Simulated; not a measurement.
{"formula": "GaGeSe", "space_group": "R-3m", "property": "quasiparticle band gap", "method": {"name": "G₀W₀ from r²SCAN, without phonons or spin–orbit coupling, but for the values that name the coupling", "program": "dft", "known_error": "In our tests on 44 semiconductors without heavy atoms, none an oxide, G₀W₀ from r²SCAN missed the measured band gap by 0.15 eV on average, and was more often too wide."}, "notes": ["For the gap with spin–orbit coupling, each band edge is moved as the coupling moves it in r²SCAN.", "The DFT code gives the quasiparticle levels, and our own scripts extrapolate them in plane waves and k-points and interpolate them onto a denser mesh of k-points.", "Coordinates of k are in the reciprocal axes of the conventional cell."], "values": {"band_gap_eV": 1.16, "gap_type": "direct", "valence_top_at": "zone-boundary point k = (0, 0, 1.5)", "conduction_bottom_at": "zone-boundary point k = (0, 0, 1.5)", "least_direct_gap_eV": 1.16, "numerical_error_eV": 0.08, "quasiparticle_weight_at_valence_top": 0.77, "quasiparticle_weight_at_conduction_bottom": 0.79, "gap_between_the_same_states_in_r²SCAN_eV": 0.67, "gap_between_the_same_states_with_bare_exchange_eV": 5.6, "band_gap_with_spin_orbit_eV": 1.13, "least_direct_gap_with_spin_orbit_eV": 1.13}, "structure": {"cell": {"a": 3.865, "c": 33.489}, "sites": [["Ga", "6c", 0, 0, 0.2519], ["Ge", "6c", 0, 0, 0.1796], ["Se", "6c", 0, 0, 0.382]], "relaxed_in": "r²SCAN+rVV10", "starting_structure": "a calculated one, made by putting other elements into a structure from the Materials Project or the Crystallography Open Database and relaxing it with the learned potential PET-OMat"}, "ground_state": {"method": "r²SCAN+rVV10", "program": "dft", "energy_above_hull_meV_per_atom": 8, "band_gap_eV": 0.64, "magnetic_order": "none"}, "notes_on_the_results": {"notes": ["G₀W₀ starts from r²SCAN without rVV10, whose gap on this structure is 0.67 eV.", "On 200 k-points, with the screening and the empty bands cut off at 100 eV, G₀W₀'s gap is an unconverged 1.26 eV. Extrapolating the mesh, from 100 and 200 points, changes that by −0.03 eV. Extrapolating the basis, by runs with harder PAW files and cutoffs of up to 260 eV on a coarser mesh, and by a remainder that is fitted to higher cutoffs in small cells, changes it by −0.06 eV. The numerical error is about ±0.08 eV, mostly from carrying the basis's effect from the coarser mesh to the edge states."]}, "run_times": {"this_property": ["G₀W₀@r²SCAN quasiparticle energies with their ground state, 5 runs (6 atoms): from 4 s (4 k-points, 371 bands, 100 eV screening cutoff) to 32 s (4 k-points, 1,426 bands, 260 eV screening cutoff) on 4 vCPUs (AMD EPYC), summing to 70 s.", "G₀W₀@r²SCAN quasiparticle energies with their ground state, 2 runs (6 atoms, 371 bands, 100 eV screening cutoff): 8 s (100 k-points) and 27 s (200 k-points) on 16 vCPUs (AMD EPYC).", "r²SCAN+rVV10 single point with band energies, 2 runs (6 atoms, 169 k-points): 4 s (bands at 8 k-points) and 5 s (bands at 16 k-points) on 4 vCPUs (AMD EPYC).", "r²SCAN single point, 2 runs (6 atoms): 5 s (100 k-points) and 10 s (338 k-points) on 4 vCPUs (AMD EPYC).", "r²SCAN single point with band energies, 2 runs (6 atoms, 169 k-points): 7 s (bands at 3 k-points) and 10 s (bands at 88 k-points) on 4 vCPUs (AMD EPYC).", "r²SCAN+SOC single point with band energies (6 atoms, 98 k-points, with a search for the band edges over many further k-points): 16 s on 4 vCPUs (Intel Xeon Platinum 8488C).", "Together these used 18 vCPU-minutes."]}}